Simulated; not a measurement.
{"formula": "Zn2OS", "space_group": "I-42d", "property": "infrared spectrum", "method": {"name": "r²SCAN, from the harmonic vibrations at Γ and the Born charges", "program": "dft", "known_error": "In our tests of r²SCAN on 200 measured infrared and Raman lines of 41 crystals, half of the frequencies were within 1.6% and nine in ten within 7%, soft ones worst, but no intensity was compared with a measurement."}, "notes": ["By symmetry, the optical modes are A1 + 3B1, seen in Raman spectra alone; 3B2 + 6E, seen in both Raman and infrared spectra; and 2A2, seen in neither.", "Only a few kinds of bond are examined in naming a mode's motion, so it may also stretch others.", "The lines are at their harmonic, transverse frequencies. Stability away from Γ wasn't calculated. Intensities are areas, averaged over directions and for a mole of the formula as it's written. A relative one has the largest as 100, and is null where symmetry forbids the line. Brackets give the direction of the field that is absorbed. Only the main shares of the kinetic energy are given.", "The remaining notes are on the crystal's structure and ground state.", "The gap of an oxide of Zn, Cd, In or tetravalent Sn in r²SCAN is often half the real one."], "values": {"infrared_active_lines": 9, "strongest_line_cm-1": 289, "its_intensity_km_per_mol": 680, "total_intensity_km_per_mol": 1818, "highest_polar_longitudinal_frequency_cm-1": 508, "lines": [{"frequency_cm-1": 102, "symmetry": "E (⊥ c)", "relative_intensity": 0, "raman_active": true, "kinetic_energy": "Zn 88%"}, {"frequency_cm-1": 137, "symmetry": "E (⊥ c)", "relative_intensity": 0, "raman_active": true, "kinetic_energy": "Zn 92%"}, {"frequency_cm-1": 139, "symmetry": "B1", "relative_intensity": null, "raman_active": true, "kinetic_energy": "Zn 88%"}, {"frequency_cm-1": 145, "symmetry": "B2 (∥ c)", "relative_intensity": 0, "raman_active": true, "kinetic_energy": "Zn 87%"}, {"frequency_cm-1": 203, "symmetry": "A2", "relative_intensity": null, "raman_active": false, "kinetic_energy": "Zn 100%"}, {"frequency_cm-1": 204, "symmetry": "A1", "relative_intensity": null, "raman_active": true, "kinetic_energy": "Zn 100%"}, {"frequency_cm-1": 256, "symmetry": "A2", "relative_intensity": null, "raman_active": false, "kinetic_energy": "Zn 100%"}, {"frequency_cm-1": 280, "symmetry": "B2 (∥ c)", "relative_intensity": 38, "raman_active": true, "kinetic_energy": "S 68%, Zn 29%"}, {"frequency_cm-1": 289, "symmetry": "E (⊥ c)", "relative_intensity": 100, "raman_active": true, "kinetic_energy": "S 69%, Zn 26%"}, {"frequency_cm-1": 335, "symmetry": "E (⊥ c)", "relative_intensity": 0, "raman_active": true, "kinetic_energy": "S 87%"}, {"frequency_cm-1": 339, "symmetry": "B1", "relative_intensity": null, "raman_active": true, "kinetic_energy": "S 88%"}, {"frequency_cm-1": 430, "symmetry": "E (⊥ c)", "relative_intensity": 73, "raman_active": true, "kinetic_energy": "O 87%", "motion": "stretches Zn–O"}, {"frequency_cm-1": 434, "symmetry": "B2 (∥ c)", "relative_intensity": 50, "raman_active": true, "kinetic_energy": "O 85%", "motion": "stretches Zn–O"}, {"frequency_cm-1": 450, "symmetry": "E (⊥ c)", "relative_intensity": 6, "raman_active": true, "kinetic_energy": "O 92%", "motion": "stretches Zn–O"}, {"frequency_cm-1": 476, "symmetry": "B1", "relative_intensity": null, "raman_active": true, "kinetic_energy": "O 98%", "motion": "stretches Zn–O"}]}, "structure": {"cell": {"a": 4.958, "c": 9.901}, "sites": [["Zn", "8d", 0.1943, 0.25, 0.125], ["O", "4a", 0, 0, 0], ["S", "4b", 0, 0, 0.5]], "relaxed_in": "r²SCAN", "starting_structure": "a calculated one from the Open Quantum Materials Database"}, "ground_state": {"method": "r²SCAN", "program": "dft", "energy_above_hull_meV_per_atom": 65, "magnetic_order": "none"}, "notes_on_the_results": {"notes": ["The Born charges, as means over directions and each element's atoms, are 2.12 for Zn, −2.48 for O and −1.77 for S."]}, "run_times": {"this_property": ["r²SCAN DFPT Γ-point phonons, permittivity and Born charges with their ground state (8 atoms, 128 k-points, 432-point k-mesh for the density and further k-points of its own for the field's response): 28 s on 16 vCPUs (AMD EPYC)."]}}